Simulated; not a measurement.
{"formula": "YbMg2Cu9", "space_group": "P6_3/mmc", "property": "plasma frequency and Fermi velocity", "method": {"name": "r²SCAN", "program": "The DFT code and BoltzTraP2 26.3.1", "known_error": "In our tests on 28 metals, its plasma frequencies missed the measured ones by 13% in the median and were mostly too high, most of all in the magnets Fe and FeSn, at 1.7 and 2.6 times the measured."}, "notes": ["BoltzTraP2 interpolated the bands from 13328 irreducible k-points. The sums over the Fermi surface are at 300 K, without spin–orbit coupling. The plasma frequency is Drude's, unscreened. All electrons are taken to have one mean free path λ, which isn't calculated. Correlations that make electrons heavier are left out.", "The remaining notes are on the crystal's structure and ground state.", "r²SCAN binds trivalent Yb too weakly, by about 0.6 eV for each Yb atom beyond its usual error, and divalent YbCl₂ by 0.4, in our tests against measurement. It also puts Yb's filled 4f levels too high, which narrows the gap of a compound of divalent Yb or closes it."], "values": {"plasma_frequency_eV": 4.75, "rms_fermi_velocity_1e5_m_per_s": 5.5, "resistivity_times_mean_free_path_1e-16_ohm_m2": 12.9, "lowest_plasma_frequency_eV": 3.8, "highest_plasma_frequency_eV": 6.23, "resistivity_times_mean_free_path_along_best_axis_1e-16_ohm_m2": 8.31, "resistivity_times_mean_free_path_along_worst_axis_1e-16_ohm_m2": 17.9}, "structure": {"cell": {"a": 4.965, "c": 15.983}, "sites": [["Yb", "2c", "1/3", "2/3", 0.25], ["Mg", "4f", "1/3", "2/3", 0.0329], ["Cu", "2a", 0, 0, 0], ["Cu", "2b", 0, 0, 0.25], ["Cu", "2d", "1/3", "2/3", 0.75], ["Cu", "12k", 0.1679, 0.3358, 0.6235]], "relaxed_in": "r²SCAN", "starting_structure": "a calculated one from the Materials Project"}, "ground_state": {"method": "r²SCAN", "program": "dft", "energy_above_hull_meV_per_atom": 0, "magnetic_order": "none"}, "notes_on_the_results": {"notes": ["The plasma frequency is 3.80 eV in the ab plane and 6.23 along c, with a root mean square of 4.75. On their own k-mesh, these sums have 0.41 states per eV and atom at the Fermi level.", "The resistivity times λ is 17.9 × 10⁻¹⁶ Ω m² in the ab plane and 8.31 along c, with a harmonic mean of 12.9.", "The remaining notes are on the crystal's structure and ground state.", "Spin–orbit coupling takes the ground state's density of states at the Fermi level from 0.42 to 0.54 per eV per atom."]}, "run_times": {"this_property": ["r²SCAN single point with band energies, 77 runs (24 atoms, 192 k-points): from 13 s (bands at 28 k-points) to 2.4 min (bands at 347 k-points) on 16 vCPUs, summing to 1.7 h.", "BoltzTraP2, band interpolation and Boltzmann transport, 6 runs (24 atoms, 25 bands): from 6 s (28 irreducible k-points) to 66 s (2,349 irreducible k-points) on 4 vCPUs (Intel Xeon), summing to 2.2 min.", "BoltzTraP2, band interpolation and Boltzmann transport, 2 runs (24 atoms, 25 bands): 5.0 min (6,591 irreducible k-points) and 22 min (13,328 irreducible k-points) on 32 vCPUs (Intel Xeon).", "Together these used 42 vCPU-hours."]}}